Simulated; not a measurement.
{"formula": "Sc6Ru7Ga16", "space_group": "Fm-3m", "property": "plasma frequency and Fermi velocity", "method": {"name": "r²SCAN", "program": "The DFT code and BoltzTraP2 26.3.1", "known_error": "In our tests on 28 metals, its plasma frequencies missed the measured ones by 13% in the median and were mostly too high, most of all in the magnets Fe and FeSn, at 1.7 and 2.6 times the measured."}, "notes": ["BoltzTraP2 interpolated the bands from 120 irreducible k-points. The sums over the Fermi surface are at 300 K, without spin–orbit coupling. The plasma frequency is Drude's, unscreened. All electrons are taken to have one mean free path λ, which isn't calculated. Correlations that make electrons heavier are left out."], "structure": {"cell": {"a": 12.328}, "sites": [["Sc", "24e", 0.2741, 0, 0], ["Ru", "4a", 0, 0, 0], ["Ru", "24d", 0, 0.25, 0.25], ["Ga", "32f", 0.125, 0.125, 0.125], ["Ga", "32f", 0.3455, 0.3455, 0.3455]], "relaxed_in": "r²SCAN", "starting_structure": "a calculated one from the Materials Project"}, "values": {"plasma_frequency_eV": 2.6, "rms_fermi_velocity_1e5_m_per_s": 3.02, "resistivity_times_mean_free_path_1e-16_ohm_m2": 24.0}, "ground_state": {"method": "r²SCAN", "program": "dft", "energy_above_hull_meV_per_atom": 46, "magnetic_order": "none"}, "notes_on_the_results": {"notes": ["On their own k-mesh, these sums have 0.46 states per eV and atom at the Fermi level."]}, "run_times": {"this_property": ["r²SCAN single point with band energies, 7 runs (29 atoms, 5×5×5 k-mesh): from 15 s (bands at 16 k-points) to 96 s (bands at 320 k-points) on 16 vCPUs (AMD EPYC), summing to 6.3 min.", "BoltzTraP2, band interpolation and Boltzmann transport, 4 runs (29 atoms, 11 bands): from 4 s (16 irreducible k-points) to 4 s (120 irreducible k-points) on 4 vCPUs (AMD EPYC), summing to 16 s.", "Together these used 1.7 vCPU-hours."]}}